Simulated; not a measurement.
{"property": "capture of carriers at a defect's level", "host": "monoclinic HfO₂", "formula": "HfO2", "space_group": "P2_1/c", "defect": "Si on a site of Hf next to Sn on a site of Hf", "symbol": "Si_Hf–Sn_Hf", "level": "(0/-1)", "method": "Every value is calculated by DFT, and not measured, in our plane-wave PAW DFT code. Each is under its method's name: the screened hybrid HSE06; DD-r²SCAN, which is r²SCAN with a share of 1/ε∞ = 0.22 of unscreened exact exchange; the middle-range hybrid HISS; or plain r²SCAN, whose gap is too narrow. The cell has 144 sites, on r²SCAN's lattice, with one mean-value k-point and smooth cutoffs centred on 510 eV (HSE06 and HISS) and 540 eV (DD-r²SCAN and r²SCAN). Each charge's start came from a search of many sites, shapes and spins in r²SCAN and HSE06, on an earlier build. HSE06 relaxed those starts. To find two states that a downhill path joins, one charge's structure is then given the other charge and relaxed. Each method relaxed both states at those spins, and followed each along the line through the minima, with closed shells kept unpolarised. Lower electronic states were searched for at both minima's structures, and not at the other points. The points take a looser SCF tolerance than the default, which moved a test's energy by under 0.2 meV. Where the carrier leaves its orbital on the defect, the difference of the two curves is extended as a straight line. Levels have Kumagai and Oba's correction (Phys. Rev. B 89, 195205), and count from that method's own band edges. The ions beyond the cell are added, as a second vibration that a point charge displaces, to the relaxation energies, Huang–Rhys factors, light, barriers and cross-sections. Cross-sections follow Alkauskas, Yan and Van de Walle (Phys. Rev. B 90, 075202), on each method's anharmonic curves. All take HSE06's electron–phonon coupling with the bands within 26 meV of the edge, uncorrected for the cell's charge, and a point charge's Sommerfeld factor at HSE06's harmonic mean mass. That analysis is by our own code. There is no spin–orbit coupling, dispersion term, vibrational entropy or narrowing of the gap by vibrations.", "lab_check": {"result": "This kind missed most of the marks that were set before it was compared with measurements. Only its levels passed. The figures are HSE06's, mostly for Si, Ge and GaN, and no gate oxide or silicon nitride was checked.", "levels": "Passed in HSE06 and DD-r²SCAN, and missed in the other two. 55 of 57 were found, and missed by 0.13 eV on average (10% of the gap), and by up to 0.67. DD-r²SCAN's missed by 0.13, HISS's by 0.18 and r²SCAN's by 0.28. Differences within a host missed by 0.14 eV, which is 90% of their mean size, though those over 0.2 eV had the right sign in 93% of pairs. The only three in oxides (Ga₂O₃ and ZnO) were all about 0.4 eV too shallow (34 to 71% of their depth). HSE06's gaps of GaN and AlN are 8% too narrow, and the other hybrids' 5 to 16% too wide. Oxides' gaps may be further off.", "relaxation_energies": "Missed. 20 were too large by 0.17 eV on average (53% of the measured mean), as an offset and not a factor, and the other hybrids' were larger still. In GaN about 0.07 eV of that comes from how the measured ones are defined. Changes within a host were good to 28%, and those over 0.1 eV had the right sign in 96% of pairs. Ten phonon energies were 37% too low, largely as they leave out the ions beyond the cell.", "light": "Missed. All 16 energies were too low, by 0.45 eV on average (17%; DD-r²SCAN's missed by 12% and HISS's by 11%) and by up to 1.3 in ZnO, though changes over 0.2 eV within a host all had the right sign. Ten widths in GaN were within 11% on average, but their order was unreliable.", "cross_sections": "Missed badly. 30 of 44 got a value. The 16 that release under three times their relaxation energy were off by a median factor of 10, and by up to 10⁵. The other 14 were off by a median factor of about 6,000, and by up to 10¹⁰ or more, nearly all too low, as were all 7 at attractive centres.", "barriers": "Missed. The cross-sections' own had a value for only 11, which missed by 0.02 eV on average, or as much as their size. Of the 16 classical barriers on the curves, 8 were under 0.1 eV, and the rest were 0.12 to 2.3 eV. So a high barrier or a small cross-section here doesn't show that the real capture is slow."}, "known_error": "A random sample, of 69 levels of 25 defects, was repeated in HSE06 in a cell about twice as large, at one k-point. In gaps over 2 eV the levels moved by 0.3% of the gap on average, the relaxation energies by 1.5% of their mean and the barriers by 5% of theirs. In narrower gaps those were 1.3%, 7% and 27%, the last mostly in a few cases. Cross-sections typically moved under twofold, but at worst by over 10⁵ (in Ge). By the later, fuller set of those repeats, about one in nine distances between the minima, and one in seven Huang–Rhys factors, moved by 10% or more. Searching 26 crossings in all coordinates changed their barriers by about 20% of their mean, and lowered 5 by over 0.1 eV. In a small cell, VASP's HSE06 repeated 172 sums of the two relaxation energies to 0.3% of their mean in the wider gaps, and to 0.5% in the narrower. In one more it ended in another electronic state, and was 55% higher. A barrier that rests on an extended curve is rough. Searching 61 defects again, with three times the random moves, found a lower state at 7 of their 183 stable charges (4%).", "definitions": "Q is the mass-weighted distance along the straight line from the higher charge's minimum (x = 0) to the lower's (x = 1). A charge's relaxation energy is its energy at the other's structure above its own minimum. Its phonon energy is from the cell's curvature along Q about that minimum, and its Huang–Rhys factor counts the phonons in its relaxation. A barrier on the curves is the least classical energy at which the two states meet, with the carrier at its band's edge. Tunnelling or a crossing off the line can make a real activation energy far lower, and a repulsive centre's field adds to it. Marcus's is (released − λ)²/4λ, for the mean relaxation energy λ, where the two are within twofold. A capture is inverted if it releases more than the final charge's relaxation energy. Light's energies are vertical ones, between the level and that band's edge. They're given where they lie in the gap and both charges keep the carrier on the defect, and don't show that it glows. A width is at half height, for a Gaussian. It takes one vibration along the line for all those in the cell, and so is narrower than they would give wherever soft and stiff ones both take part. A cross-section is for direct capture by many phonons alone, into one final structure, and is the coefficient over √(3kT/m), with the density-of-states mass. It leaves out capture through excited or hydrogen-like states, other vibrations, Auger capture and light, so a real one can be far larger. The carrier is taken to be in its band, though many oxides trap holes by themselves. A host's atom between the sites, with an empty site beside it, has sometimes just swung aside by about 1 Å, with its bonds whole. A small v is a vacancy.", "notes_with_values_in_HSE06_unless_they_name_another_method": ["In this host HSE06 traps a hole with no defect, about 0.11 eV from its band's edge. So a defect binds one only by as much as its level is deeper than that.", "Some of these results are doubtful; see the notes after them."], "band_gap_eV": {"HSE06": 5.72, "DD-r²SCAN": 6.58, "HISS": 6.58, "r²SCAN": 4.59}, "level_above_valence_band_eV": {"HSE06": 4.8, "DD-r²SCAN": 5.36, "HISS": 5.59, "r²SCAN": 4.0}, "distance_between_the_minima_u½Å": {"HSE06": 2.57, "DD-r²SCAN": 2.69, "HISS": 2.72, "r²SCAN": 2.46}, "longest_move_of_an_atom_Å": {"HSE06": 0.3, "DD-r²SCAN": 0.33, "HISS": 0.33, "r²SCAN": 0.29}, "part_of_each_relaxation_energy_from_ions_beyond_the_cell_eV": 0.28, "states": [{"charge": 0, "net_spin_μB": 0, "structure_in_HSE06": "One Si lies 0.66 Å from a 7-fold site of Hf, with 4 O at 1.65 to 1.68 Å. One Sn lies on a 7-fold site of Hf, with 6 O at 1.99 to 2.11 Å. Those two atoms are 3.16 Å apart.", "relaxation_energy_eV": {"HSE06": 1.53, "DD-r²SCAN": 1.66, "HISS": 1.75, "r²SCAN": 1.41}, "phonon_energy_meV": {"HSE06": 44, "DD-r²SCAN": 44, "HISS": 45, "r²SCAN": 43}, "Huang_Rhys_factor": {"HSE06": 32.0, "DD-r²SCAN": 35.0, "HISS": 36.0, "r²SCAN": 29.0}}, {"charge": -1, "net_spin_μB": 1, "structure_in_HSE06": "One Si lies 0.65 Å from a 7-fold site of Hf, with 4 O at 1.65 to 1.68 Å. One Sn lies on a 7-fold site of Hf, with 6 O at 2.03 to 2.34 Å. Those two atoms are 3.15 Å apart.", "relaxation_is_a_rough_one_from_an_extended_curve_in": "HSE06, DD-r²SCAN, HISS and r²SCAN", "relaxation_energy_eV": {"HSE06": 1.31, "DD-r²SCAN": 1.42, "HISS": 1.51, "r²SCAN": 1.22}, "phonon_energy_meV": {"HSE06": 38, "DD-r²SCAN": 39, "HISS": 40, "r²SCAN": 37}, "Huang_Rhys_factor": {"HSE06": 30.0, "DD-r²SCAN": 33.0, "HISS": 34.0, "r²SCAN": 29.0}}], "electron_capture": {"reaction": "Si_Hf–Sn_Hf(0) + e⁻ → Si_Hf–Sn_Hf(-1)", "centre": "neutral", "energy_released_eV": {"HSE06": 0.92, "DD-r²SCAN": 1.22, "HISS": 0.99, "r²SCAN": 0.58}, "barrier_rests_on_an_extended_curve_in": "HSE06, DD-r²SCAN, HISS and r²SCAN", "barrier_on_the_curves_eV": {"HSE06": 0.04, "DD-r²SCAN": 0.01, "HISS": 0.06, "r²SCAN": 0.09}, "Marcus's_barrier_eV": {"HSE06": 0.04, "DD-r²SCAN": 0.02, "HISS": 0.06, "r²SCAN": 0.1}, "absorbed_light_that_frees_the_carrier_eV": {"HSE06": 2.45, "DD-r²SCAN": 2.88, "HISS": 2.74, "r²SCAN": 1.99}, "doubts_on_the_cross_section": "A value over 2.7e-14 cm² passes what s-wave scattering allows at 300 K, so it only shows that the capture is very fast.", "direct_multiphonon_cross_section_at_300_K_cm²": {"HSE06": 1.9e-14, "DD-r²SCAN": 5.4e-14, "HISS": 9.7e-15, "r²SCAN": 2.1e-15}, "its_range_among_the_hybrids_in_decades": 0.7, "in_HSE06": {"coupling_eV_per_u½Å": 0.064, "coupling_taken_at": "Si_Hf–Sn_Hf(-1)", "Sommerfeld_factor_at_300_K": 1.0, "coefficient_at_300_K_cm³_per_s": 1.8e-07, "cross_section_cm²": {"150 K": 2.4e-14, "450 K": 1.7e-14}, "its_activation_energy_near_300_K_eV": -0.01}}, "hole_capture": {"reaction": "Si_Hf–Sn_Hf(-1) + h⁺ → Si_Hf–Sn_Hf(0)", "centre": "attractive", "energy_released_eV": {"HSE06": 4.8, "DD-r²SCAN": 5.36, "HISS": 5.59, "r²SCAN": 4.0}, "barrier_on_the_curves_eV": {"HSE06": "over 2.5", "DD-r²SCAN": "over 2.5", "HISS": "over 2.5"}, "Marcus's_barrier_eV": {"HSE06": 2.01, "DD-r²SCAN": 2.37, "HISS": 2.4, "r²SCAN": 1.38}, "emitted_light_eV": {"HSE06": 3.27, "DD-r²SCAN": 3.7, "HISS": 3.83, "r²SCAN": 2.6}, "its_width_at_0_K_eV": {"HSE06": 0.61, "DD-r²SCAN": 0.63, "HISS": 0.65, "r²SCAN": 0.59}, "doubts_on_the_cross_section": "In HSE06 the capture releases over three times its relaxation energy, where one vibration gives far too little, and other routes usually take over. An attractive centre often captures much faster through its hydrogen-like states.", "direct_multiphonon_cross_section_at_300_K_cm²": {"HSE06": "under 1e-24", "DD-r²SCAN": "under 1e-24", "HISS": "under 1e-24", "r²SCAN": "under 1e-24"}, "in_HSE06": {"coupling_eV_per_u½Å": 0.03, "coupling_taken_at": "Si_Hf–Sn_Hf(-1)", "Sommerfeld_factor_at_300_K": 15.0}}, "agreement_between_methods": {"the_level_lies": {"in the gap's upper half": "HSE06, DD-r²SCAN, HISS and r²SCAN"}, "the_lower_barrier_on_the_curves_is": {"the electron's": "HSE06, DD-r²SCAN, HISS and r²SCAN"}, "the_electron's_capture_is": {"not inverted": "HSE06, DD-r²SCAN, HISS and r²SCAN"}, "the_hole's_capture_is": {"inverted": "HSE06, DD-r²SCAN, HISS and r²SCAN"}, "range_of_λ_among_the_hybrids_as_percent_of_its_mean": 14}, "atoms_in_HSE06": {"orbital_that_takes_the_carrier": "By Löwdin's projections at x = 0.5 and one k-point, which can make like atoms differ, it has 46% on Sn1 (mostly s), 7% on O6 (mostly p) and 6% on O7 (mostly p), and 4% on the half of the atoms that is furthest from the defect.", "bonds_and_near_distances_that_change_most_Å_from_0_to_-1": ["O7–Sn1 2.072 → 2.344", "O6–Hf3 2.422 → 2.188", "O6–Sn1 2.051 → 2.256", "Hf1–O7 2.365 → 2.214", "O7–Hf2 2.341 → 2.211", "O9–Sn1 2.115 → 2.218"], "columns": "atom | place at x = 0, in Å from the defect's middle | move to x = 1, in Å | moments at x = 0 and 1, in μB | Bader charges likewise", "nearest_atoms": ["Si1 | 0.38 -0.96 -1.20 | 0.03 -0.04 -0.01 | 0.00 0.01 | 3.27 3.27", "Sn1 | -0.38 0.96 1.20 | 0.00 -0.03 -0.05 | 0.00 0.41 | 2.62 2.08", "O1 | 1.06 0.13 -2.23 | 0.02 -0.02 -0.01 | 0.00 0.00 | -1.55 -1.55", "O2 | 0.81 -0.49 0.34 | 0.08 -0.09 -0.03 | 0.00 0.06 | -1.51 -1.51", "O3 | 1.46 -2.24 -1.23 | 0.04 -0.04 -0.05 | 0.00 0.00 | -1.54 -1.53", "O4 | -1.23 -0.55 -0.98 | 0.03 0.00 -0.03 | 0.00 0.04 | -1.56 -1.56", "O5 | 1.31 1.98 1.41 | 0.03 -0.01 0.00 | 0.00 0.04 | -1.35 -1.35", "O6 | -1.12 2.10 -0.33 | -0.02 0.21 -0.14 | 0.00 0.10 | -1.38 -1.39", "O7 | -1.93 -0.25 1.86 | -0.16 -0.13 0.21 | 0.00 0.09 | -1.39 -1.40", "O8 | 0.34 0.16 2.97 | -0.01 -0.01 0.02 | 0.00 0.04 | -1.36 -1.36", "O9 | -1.52 2.39 2.26 | -0.05 0.04 0.01 | 0.00 0.04 | -1.40 -1.39", "O10 | -1.19 -3.06 -0.30 | 0.01 0.01 0.01 | 0.00 0.00 | -1.36 -1.36", "Hf1 | -0.85 -1.35 3.65 | -0.04 0.01 0.01 | 0.00 0.01 | 2.77 2.76", "Hf2 | -3.11 1.26 3.21 | 0.02 -0.02 0.00 | 0.00 0.02 | 2.77 2.77", "Hf3 | 0.01 3.84 -1.58 | -0.03 -0.01 0.01 | 0.00 0.01 | 2.76 2.77"]}, "curves_in_HSE06": {"columns": "x | Q in u½Å | the cell's energy in eV above its own minimum, of Si_Hf–Sn_Hf(0) | of Si_Hf–Sn_Hf(-1). Brackets mark a point that the curve leaves out, as one charge's electrons are changing their state there or before it, and a dash one that wasn't obtained.", "points": ["-1.16 | -2.97 | 2.629 | –", "-0.88 | -2.27 | 1.426 | –", "-0.60 | -1.55 | 0.624 | –", "-0.32 | -0.81 | 0.162 | (1.217)", "0.00 | 0.00 | 0.000 | (0.924)", "0.25 | 0.64 | 0.089 | 0.595", "0.50 | 1.28 | 0.340 | 0.280", "0.75 | 1.93 | 0.732 | 0.072", "1.00 | 2.57 | 1.249 | 0.000", "1.35 | 3.47 | 2.166 | 0.144", "1.71 | 4.40 | 3.337 | 0.602", "2.08 | 5.36 | 4.771 | 1.405", "2.47 | 6.34 | 6.521 | 2.612"]}, "host_crystal": {"primitive_cell_Å": ["5.1136 0.0000 -0.0068", "0.0000 5.1816 0.0000", "-0.8647 0.0000 5.2237"], "supercell_matrix": [[-1, 2, -1], [1, 2, 1], [2, -1, -1]], "nearest_image_Å": 12.4, "means_over_directions_in_r²SCAN": {"optical_permittivity": 4.55, "static_permittivity": 17.6, "mean_longitudinal_optical_phonon_meV": 83}, "masses_of_one_band_and_valley_in_HSE06": {"electron": {"density_of_states": 1.6, "harmonic_mean": 1.3}, "hole": {"density_of_states": 3.1, "harmonic_mean": 2.7}}}, "notes_on_the_results": {"notes_with_values_in_HSE06_unless_they_name_another_method": ["This Si_Hf–Sn_Hf(-1) lies 0.23 eV above the lowest that was found at that charge, and so is metastable. The level between the two charges' lowest states is at 4.57 eV from the valence band's edge.", "Si_Hf–Sn_Hf(-1) is never the lowest charge (a negative U), by at least 0.31 eV: 0 and -2 are equal at 4.26 eV from the valence band's edge."]}, "run_times": ["HSE06 relaxation and search for lower electronic states in our DFT code, 4 runs (144 atoms): 31 to 42 s each on one H100.", "HSE06 in our DFT code: both charges' relaxations, the points of both curves, and the searches for lower electronic states (144 atoms): 225 s on one H100.", "HSE06 relaxation of the perfect supercell, and band edges in the primitive cell, in our DFT code (144 atoms): 19 s on one H200.", "HSE06 electron–phonon couplings with the band edges in our DFT code (144 atoms): 174 s on one H100.", "DD-r²SCAN in our DFT code: both charges' relaxations, the points of both curves, and the searches for lower electronic states (144 atoms): 254 s on one H100.", "DD-r²SCAN relaxation of the perfect supercell, and band edges in the primitive cell, in our DFT code (144 atoms): 17 s on one H200.", "HISS in our DFT code: both charges' relaxations, the points of both curves, and the searches for lower electronic states (144 atoms): 256 s on one H100.", "HISS relaxation of the perfect supercell, and band edges in the primitive cell, in our DFT code (144 atoms): 49 s on one H200.", "r²SCAN in our DFT code: both charges' relaxations, the points of both curves, and the searches for lower electronic states (144 atoms): 1,139 s on 32 vCPUs (AMD EPYC 9755).", "r²SCAN relaxation of the perfect supercell, and band edges in the primitive cell, in our DFT code (144 atoms): 20 s on 32 vCPUs (AMD EPYC)."]}